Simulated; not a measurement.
{"formula": "Na2BaFeV2O8", "space_group": "C2/m", "property": "phonon spectrum", "method": {"name": "harmonic phonons by finite displacements in r²SCAN+U", "program": "Our DFT code for the forces and phonopy 4.13 for the interpolation, with our own scripts for the force constants and sums", "known_error": "In our tests of r²SCAN, 11 of 136 crystals with a measured structure had an imaginary mode, and in 7 crystals whose lowest mode was at 20i to 73i cm⁻¹, VASP's lay within 9 cm⁻¹ of it."}, "notes": ["The force constants are from frozen waves at 6 distinct wavevectors, on a superlattice that is at least 11 Å across.", "The LO–TO splitting is from Born charges and ε∞ found by perturbation theory in our DFT code with PBEsol+U, on the crystal as relaxed in PBEsol+U, with a U of 3.5 eV on Fe and 2.4 eV on V, so the longitudinal modes and the highest frequency are less sure than the rest.", "The optical frequencies at Γ are without the shift of the longitudinal modes.", "The zone's boundary is listed only where a wave doubles the cell.", "The dispersion's lines are in the reciprocal axes of the conventional cell, and run from Γ up to the wave that doubles the primitive cell. A point with * is interpolated, which is least sure for the lowest branches, and can make a real mode imaginary. At ζ = 0 the longitudinal modes have their shift for that direction.", "A negative frequency is an imaginary one.", "Wavevectors q are in the reciprocal axes of the conventional cell.", "The remaining notes are on the crystal's structure and ground state.", "In our tests on oxides, the gap in r²SCAN with a U missed measured ones by 0.5 eV on average, and was about as often too wide as too narrow.", "r²SCAN+U can choose the wrong magnetic order, or give one to a crystal that really has none.", "With a U, an order of the d orbitals can distort a crystal far more than it really does."], "caution": "Some of these results are doubtful; see the notes after them.", "structure": {"cell": {"a": 9.767, "b": 5.564, "c": 7.066, "beta": 90.02}, "sites": [["Na", "4i", 0.3366, 0, 0.6624], ["Ba", "2a", 0, 0, 0], ["Fe", "2c", 0, 0, 0.5], ["V", "4i", 0.333, 0, 0.2273], ["O", "4i", 0.1692, 0, 0.3132], ["O", "4i", 0.335, 0, 0.9883], ["O", "8j", 0.085, 0.2517, 0.683]], "relaxed_in": "r²SCAN+U (U = 2.5 eV on Fe and 1 eV on V)", "starting_structure": "a measured one from the Crystallography Open Database"}, "values": {"has_imaginary_modes": null, "most_imaginary_frequency_cm-1": null, "most_imaginary_at": null, "highest_frequency_cm-1": null, "optical_frequencies_at_gamma_cm-1": null, "highest_longitudinal_frequency_at_gamma_cm-1": null, "frequencies_at_zone_boundary_cm-1": null, "dispersion_cm-1": null, "density_of_states": null, "mean_frequency_cm-1": null, "zero_point_energy_meV_per_atom": null, "vibrational_entropy_J_per_K_mol_atoms": null, "isochoric_heat_capacity_J_per_K_mol_atoms": null}, "ground_state": {"method": "r²SCAN+U", "program": "our DFT code", "energy_above_hull_meV_per_atom": 0, "magnetic_order": "ferromagnetic", "kind_of_order_is_decided_in_this_method": false}, "notes_on_the_results": {"notes": ["There are imaginary modes at 6 of the 6 wavevectors that were calculated. The lowest calculated mode is 327i cm⁻¹ at the zone-boundary point q = (1, 0, 0). It has 95% of its kinetic energy on O. O moves furthest. So the crystal, as calculated, would distort at 0 K. But the noise in the force constants is put at 0.15 eV/Å², far above the usual. With a Hubbard U that can mean that the slightest shifts rearrange the electrons, so that the forces aren't proportional to them. The size of that frequency then means little.", "The sums over the modes don't count as values, since they need every mode to be real. With every imaginary mode, which is 5.1% of all, taken as a real one of the same size, the sums over the zone give a mean frequency of 321 cm⁻¹, a zero-point energy of 59.8 meV per atom, and at 298 K an entropy of 27.2 and a heat capacity of 19.7 J/(K·mol of atoms). The lowest gap in the spectrum runs from 416 to 504 cm⁻¹.", "With a Hubbard U, so large an imaginary mode, beside unusually noisy force constants, may mean that the electrons' calculated state is itself unstable, or nearly so, to an order of charges or orbitals that its cell or symmetry leaves out. It then doesn't show that the real crystal distorts. So none of its frequencies counts as a value.", "The forces are those of its calculated ferromagnetic order at 0 K.", "Its d or f orbitals are ordered, and how its modes split depends on which of their states the search found.", "The remaining notes are on the crystal's structure and ground state.", "The crystal's structure is within 0.1 Å of space group P-3m1.", "The crystal's relaxation began in space group P-3m1 with 14 atoms in the primitive cell, and didn't keep that symmetry.", "The magnetic order is undecided, since the lowest states are too close to rank with confidence.", "The gap depends on the order: in r²SCAN+U and on the same k-points, another state, with opposed spins and no net moment, has a gap that is 0.07 eV wider."]}, "run_times": {"this_property": ["Our DFT code, r²SCAN+U single point, 117 runs (spin-polarised): from 13 s (14 atoms, 144 k-points) to 2.8 min (28 atoms, 72 k-points) on 16 vCPUs (AMD EPYC), summing to 2.8 h.", "Our DFT code, PBEsol+U single point, 4 runs (14 atoms, spin-polarised): from 9 s (36 k-points, light settings) to 26 s (48 k-points) on 4 vCPUs (AMD EPYC), summing to 58 s.", "Our DFT code, PBEsol+U search for the lowest filling of the orbitals, 2 runs (14 atoms, 18 k-points, spin-polarised, light settings): 8 to 31 s each on 4 vCPUs (AMD EPYC).", "Our DFT code, PBEsol+U relaxation, 2 runs (14 atoms, spin-polarised): 12 s (48 k-points, 8 steps) and 16 s (240 k-points, 2 steps) on 16 vCPUs (AMD EPYC).", "Our DFT code, PBEsol+U single point with band energies, 2 runs (14 atoms, 240 k-points, spin-polarised): 11 s (bands at 16 k-points) and 20 s (bands at 88 k-points) on 16 vCPUs (AMD EPYC).", "Our DFT code, PBEsol+U DFPT permittivity and Born charges with their ground state (14 atoms, 90 k-points, further k-points of its own for the field's response, spin-polarised): 86 s on 16 vCPUs (AMD EPYC).", "phonopy, phonon spectrum and thermal properties from given force constants (14 atoms): 20 s on 4 vCPUs (Intel Xeon).", "phonopy, phonon density of states from given force constants (14 atoms): 9 s on 4 vCPUs (Intel Xeon).", "phonopy, phonon dispersion from given force constants (14 atoms): 1 s on 4 vCPUs (Intel Xeon).", "Together these used 45 vCPU-hours."]}}